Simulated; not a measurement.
{"formula": "CdS", "space_group": "F-43m", "property": "a dopant's or impurity's charge states, levels and formation energy", "of": {"defect": "Er on Cd's site"}, "series": ["Guests on Cd's site in CdS (F-43m)", "Er on Cd's site in different crystals"], "results": {"r²SCAN": {"method": {"name": "r²SCAN supercell at one k-point, searched from several starting structures in PBEsol, corrected for its size, and set against HSE06's band edges, with the energies of the states that are stable or nearly so from a larger supercell of 128 atoms, with the 4f electrons of Er held in the core, as many as Er³⁺ has", "program": "VASP 6.6.1 for the supercells and the alignment of the band edges, and our DFT code for the host's permittivities, gap in HSE06 and competing phases, with our own scripts for the search, the relaxations and the size correction", "known_error": "As it's run here, 16 levels of single donors were 0.12 eV from measured ones on average, or 39% of their mean depth. It gave no value for 4 more, which may be the harder ones. The tests of the method as it's run here weren't blind: the calculation, and our rules for which values count, were refined after results on those cases had been seen, though nothing was fitted to them. With earlier builds and no larger supercell, a blind test missed our pass mark on 20 donors, whose depths were 0.15 eV from measured ones on average (75% of the mean depth). Any level at which the 4f shell of Er gains or loses an electron is missing, and so is any charge that needs one. Formation energies were checked only for 8 interstitial 3d metals in Si, and were 0.43 eV (16%) from measured ones on average, and mostly too low.", "formation_energies": "They are VASP's, all raised by 0.12 eV, which is our DFT code's difference from it on single points at a charge of +1, each with its own elements. That is because VASP's PAW files here are lighter."}, "values": {"host_band_gap_in_HSE06_eV": 2.11, "stable_charges": [1, 0], "further_charges_may_be_stable": true, "transition_levels": [{"charges": "+1/0", "rests_on": "a hydrogen-like model with r²SCAN's band mass", "above_valence_band_eV": 2.08, "below_conduction_band_eV": 0.03, "kind": "shallow donor"}], "formation_energy_with_fermi_level_at_valence_band_top_eV": {"+1": -0.93, "0": 1.15}, "formation_energy_with_fermi_level_in_mid_gap_eV": 0.12, "growth_for_these_energies": {"favours_the_defect": "most", "chemical_potentials_from_elements_at_0_K_eV": {"Er": -3.51, "Cd": 0.0}, "in_equilibrium_with": ["elemental Cd", "solid Er₂CdS₄ from the Materials Project"]}}, "bader_charges": {"method": "Bader's partition of r²SCAN's density in our DFT code, on VASP's structures and spins, in units of e. They are usually much smaller than formal charges.", "by_the_cell's_charge": {"+1": {"guest": 1.94, "atom_that_it_replaces": 0.94, "nearest_neighbours": [{"element": "S", "count": 4, "mean_charge": -1.07, "in_the_perfect_crystal": -0.94}]}}}, "second_code": {"method": "Our DFT code repeated the stable states in r²SCAN as single points on VASP's structures and spins, with its own PAW files and its own energies of the elements. It then searched each for a lower electronic state, with the spin free and the atoms held. The structures, the band edges, any change in a larger supercell and any hydrogen-like estimate are taken from the first calculation, so those aren't checked.", "formation_energy_from_the_elements_in_mid_gap": {"VASP_eV": -3.51, "dft_eV": -3.39, "difference_as_percent": 3.3}, "search_by_charge": {"+1": "It found no state more than 0.05 eV lower."}}}, "HSE06": {"method": {"name": "HSE06 supercell at one k-point, with the atoms relaxed from where r²SCAN left them after a search in PBEsol, and corrected for its size, with r²SCAN's changes of energy in a larger supercell of 128 atoms, with the 4f electrons of Er held in the core, as many as Er³⁺ has", "program": "Our DFT code, after the semilocal runs in VASP 6.6.1, with our own scripts for the search, the relaxations and the size correction", "known_error": "As it's run here, 19 levels of single donors were 0.10 eV from measured ones on average, or 32% of their mean depth. It gave no value for 1 more, which may be the harder ones. The tests of the method as it's run here weren't blind: the calculation, and our rules for which values count, were refined after results on those cases had been seen, though nothing was fitted to them. With an earlier build of VASP, no larger supercell and the atoms held, a blind test missed our pass mark on 20 donors, whose depths were 0.13 eV from measured ones on average (59% of the mean depth). Any level at which the 4f shell of Er gains or loses an electron is missing, and so is any charge that needs one."}, "values": {"host_band_gap_eV": 2.11, "stable_charges": [1, 0], "further_charges_may_be_stable": true, "transition_levels": [{"charges": "+1/0", "rests_on": "a hydrogen-like model with r²SCAN's band mass", "above_valence_band_eV": 2.08, "below_conduction_band_eV": 0.03, "kind": "shallow donor"}]}}, "DD-RSH-CAM": {"method": {"name": "DD-RSH-CAM supercell at one k-point, with the atoms relaxed from where r²SCAN left them after a search in PBEsol, and corrected for its size, with r²SCAN's changes of energy in a larger supercell of 128 atoms, with the 4f electrons of Er held in the core, as many as Er³⁺ has", "program": "Our DFT code, after the semilocal runs in VASP 6.6.1, with our own scripts for the search, the relaxations and the size correction", "known_error": "As it's run here, 20 levels of single donors were 0.15 eV from measured ones on average, or 50% of their mean depth, and mostly too deep. The tests of the method as it's run here weren't blind: the calculation, and our rules for which values count, were refined after results on those cases had been seen, though nothing was fitted to them. With an earlier build of VASP, no larger supercell and the atoms held, a blind test missed our pass mark on 17 donors, whose depths were 0.19 eV from measured ones on average (79% of the mean depth). Any level at which the 4f shell of Er gains or loses an electron is missing, and so is any charge that needs one."}, "values": {"host_band_gap_eV": 2.68, "stable_charges": [1, 0], "further_charges_may_be_stable": true, "transition_levels": [{"charges": "+1/0", "rests_on": "a hydrogen-like model with r²SCAN's band mass", "above_valence_band_eV": 2.65, "below_conduction_band_eV": 0.03, "kind": "shallow donor"}]}}}, "agreement": "The functionals r²SCAN, HSE06 and DD-RSH-CAM agree that this defect can turn positive (a donor level), and that it is stable at a charge of +1 and 0. A level counts here however deep it is, and needn't dope the crystal. Further charges may be stable in each. The one level that can be compared is (+1/0): r²SCAN, HSE06 and DD-RSH-CAM make it shallow by the same hydrogen-like model, and differ by under 1% of the gap. These results aren't independent: the hybrids start from r²SCAN's structures and spins, or from each other's, and try no other charge, and r²SCAN takes HSE06's band edges.", "formation_energy_from_the_elements_in_mid_gap": {"about": "The guest comes from its element at 0 K, and any atom that it replaces returns to its own, so no compound limits their chemical potentials. The Fermi level is in the middle of HSE06's gap, and each method has its own lowest charge there. The elements have r²SCAN's structures and magnetic orders in each method, but for weak moments and moves worth under 0.05 eV, and any change that r²SCAN found in a larger supercell is added in each. Unless it's noted otherwise, the r²SCAN and rev-vdW-DF2 values are VASP's, shifted by our DFT code's difference from it on single points in r²SCAN. The HSE06 value comes from the same code and supercells as its levels, with no dispersion forces. The rev-vdW-DF2 value comes from single points in VASP on r²SCAN's structures and spins, at each charge within 0.5 eV of the lowest in r²SCAN. HSE06's and rev-vdW-DF2's formation energies haven't been checked against measurements. The 4f electrons of Er are held in the core, in the metal too, which may move all these values alike by some tenths of an eV.", "r²SCAN": {"program": "VASP, shifted towards our DFT code", "charge": 1, "energy_eV": -3.39}, "HSE06": {"program": "our DFT code", "charge": 1, "energy_eV": -3.38, "by_charge_with_fermi_level_at_valence_band_top_eV": {"+1": -4.43}}, "rev-vdW-DF2": {"program": "VASP, shifted towards our DFT code", "charge": 1, "energy_eV": -3.09}, "agreement": {"on_the_sign": "they agree", "spread_eV": 0.3, "spread_as_percent_of_the_mean_size": 9}}, "explaining_quantities": {"about": "These are for the first supercell, and the charges that came out stable, except those whose energy is only an estimate. Each functional relaxes from the last one's structure, and stops once it's predicted to gain under 8 meV more (16 in r²SCAN, after its first step), so distances may be a few hundredths of an Å off its own minimum, or still the last one's. One k-point can split bonds that should be equal, by as much as 6% for a soft centre in a narrow gap, and so a splitting of that size doesn't show a real distortion. A guest's move off its site may be false too. Orbitals are Kohn–Sham ones at the supercell's one k-point, which misses the band edges, and count from that functional's own valence-band top with no correction for the cell's charge, so they aren't transition levels. The nearest atoms needn't all be bonded.", "host_band_edges_on_r²SCAN's_structure_with_the_mean_potentials_aligned": {"r²SCAN": {"valence_band_top_eV": 0.0, "conduction_band_bottom_eV": 1.53}, "HSE06": {"valence_band_top_eV": -0.39, "conduction_band_bottom_eV": 1.72}}, "host_static_permittivity_in_r²SCAN_principal_values": [9.1, 9.1, 9.1], "r²SCAN": {"moments_and_shares": "within VASP's atomic spheres", "nearest_atoms_of_the_replaced_atom_Å": {"S": [2.54, 2.54, 2.55, 2.55]}, "by_charge": {"+1": {"no_atom_moved_in_this_functional": true, "nearest_atoms_Å": {"S": [2.58, 2.58, 2.58, 2.59]}, "guest_off_its_site_Å": 0.05, "largest_move_of_a_host_atom_Å": 0.07, "the_cell's_moment_μB": 0, "highest_filled_orbital": {"eV": -0.15, "percent_on_the_guest": 1}, "lowest_empty_orbital": {"eV": 2.39, "percent_on_the_guest": 2}}}}, "HSE06": {"moments_and_shares": "Hirshfeld's and Voronoi's, in our DFT code", "nearest_atoms_of_the_replaced_atom_Å": {"S": [2.54, 2.54, 2.55, 2.55]}, "by_charge": {"+1": {"nearest_atoms_Å": {"S": [2.6, 2.6, 2.6, 2.6]}, "guest_off_its_site_Å": 0.04, "largest_move_of_a_host_atom_Å": 0.07, "the_cell's_moment_μB": 0, "highest_filled_orbital": {"eV": -0.17, "percent_on_the_guest": 0}, "lowest_empty_orbital": {"eV": 3.0, "percent_on_the_guest": 2}}}}, "DD-RSH-CAM": {"moments_and_shares": "Hirshfeld's and Voronoi's, in our DFT code", "nearest_atoms_of_the_replaced_atom_Å": {"S": [2.54, 2.54, 2.55, 2.55]}, "by_charge": {"+1": {"nearest_atoms_Å": {"S": [2.6, 2.6, 2.6, 2.61]}, "guest_off_its_site_Å": 0.04, "largest_move_of_a_host_atom_Å": 0.08, "the_cell's_moment_μB": 0, "highest_filled_orbital": {"eV": -0.19, "percent_on_the_guest": 0}, "lowest_empty_orbital": {"eV": 3.61, "percent_on_the_guest": 2}}}}}, "structure": {"host": {"relaxed_in": "r²SCAN", "relaxed_by": "our DFT code", "cell": {"a": 5.878}, "sites": [["Cd", "4a", 0, 0, 0], ["S", "4c", 0.25, 0.25, 0.25]], "starting_structure": "a measured one from the Crystallography Open Database"}, "defect_in_r²SCAN": {"supercell_vectors_Å": [[-8.816, 0.0, 8.816], [0.0, 8.816, 8.816], [-8.816, 8.816, 0.0]], "the_16_nearest_atoms_from_the_guest_by_charge_Å": {"+1": [["S", -1.51, -1.46, 1.5], ["S", 1.5, -1.45, -1.51], ["S", 1.47, 1.53, 1.47], ["S", -1.48, 1.52, -1.48], ["Cd", 2.98, -2.93, 0.01], ["Cd", 0.02, -2.93, 2.97], ["Cd", -2.99, -2.93, -0.03], ["Cd", -0.03, -2.93, -2.99], ["Cd", 2.96, 0.03, 2.96], ["Cd", -2.98, 0.08, 2.97], ["Cd", -2.98, 0.03, -2.98], ["Cd", 2.97, 0.08, -2.99], ["Cd", 2.96, 3.02, -0.04], ["Cd", -0.03, 3.02, 2.96], ["Cd", 0.02, 3.02, -2.97], ["Cd", -2.98, 3.02, 0.02]]}}}, "notes": {"on all the methods": ["Charges from +1 to −1 were calculated, in a supercell of 54 atoms whose images lie 12.5 Å apart. There, at one mean-value k-point, away from Γ, VASP relaxed 14 defect structures with PBEsol, and then, with r²SCAN, the best at each charge that the defect held. A relaxation stops, often at its first step in the second functional, once it is predicted to gain under 4 meV more in the first or 8 meV in the second (16 after its first step), and that gain is counted. One that runs out of steps may have up to 50 meV left. The size correction (after Kumagai and Oba) uses a static permittivity of 9.1. Of the structures in PBEsol, 4 began from random distortions, at a charge of +1. Where PBEsol left other forms near the best there, the lowest few were relaxed in r²SCAN too. That stage found no clearly lower state that is counted.", "The 4f electrons of Er are held in the core, so any band edge, level or trapping that they would bring is left out. At a charge of −1 the extra electrons spread widely from each of the search's usual starting structures that settled in PBEsol, whose conduction band lies too low. So four distorted starting structures were relaxed again at a k-point where that band lies 0.78 eV higher. None gave a settled structure with those electrons localised in the gap. A DX centre isn't ruled out.", "Only the nearest neighbours are listed, so longer bonds may be left out.", "Every value leaves out spin–orbit coupling, which in r²SCAN narrows the host's gap by 0.02 eV (1%).", "The host was relaxed with its symmetry kept. On a coarser k-mesh that both codes took, VASP's gap with the supercell's PAW files differs from our DFT code's in HSE06 by −0.006 eV (−0.3%), and in DD-RSH-CAM by +0.008 eV (+0.3%).", "DD-RSH-CAM's share of exact exchange comes from the electronic permittivity in r²SCAN, and wasn't made self-consistent. Fitted to the screening in the random-phase approximation on r²SCAN's bands, its inverse range is 1.23 Å⁻¹.", "The search can still miss a lower structure. In 91 settled defects of a random sample, twelve further random starting structures at each charge that they held lowered the least energy at some Fermi level by over 0.1 eV in 11, in r²SCAN's first supercell. The median of those falls was 0.4 eV (17% of the gap), and the largest 1.9 eV. Counting unstable charges too, 27 of 424 states fell by over 0.1 eV. This record's values include no such further random structures.", "To scale any error here, 0.1 eV is 4.7% of this crystal's gap in HSE06. The tests and other runs of ours that the methods' notes cite mostly used earlier builds of the programs."], "on r²SCAN": ["Aligned by the mean electrostatic potential, HSE06's valence-band top lies 0.39 eV below r²SCAN's, and its conduction-band bottom 0.19 eV above r²SCAN's, whose gap is 1.53 eV with the supercell's settings. Unless it is said below, a deep level stays put while those edges move, so its depth changes by that edge's shift.", "With r²SCAN, VASP also relaxed the states that are stable or nearly so in a larger supercell, of 128 atoms whose images lie 16.6 Å apart, and corrected them likewise. That changed their energies by 0.00 eV at +1. The results include those changes, while the structures are the first cell's. Any other charge takes the change of the nearest one that was repeated. Counting from the valence-band top, the first cell alone gave (+1/0) shallow, about 0.027 eV from the conduction-band bottom by a hydrogen-like model.", "The level (+1/0) is shallow: no deeper state of its electron was found by a search that began in PBEsol, and a hydrogen-like model with a calculated band mass of 0.17 free-electron masses binds it by roughly 0.027 eV.", "At a charge of +1, it has 4 S at 2.58 Å, where Cd had 4 S at 2.55 Å.", "With the Fermi level less than 0.93 eV above the valence-band top its energy is below zero, so it would form until it had pushed the Fermi level back.", "The chemical potentials rest on energies at 0 K in r²SCAN, by our DFT code, of the elements, the host and any competing phases, each relaxed within its symmetry and searched for lower magnetic states in small cells. Those phases were picked from lists of known and predicted crystals by earlier calculations and learned potentials' estimates, so one may have been missed. Unmeasured cells that seem to be only the host with a little of the guest weren't counted.", "In our DFT code's runs too the 4f electrons of Er were held in the core, which can put a potential that is counted from the metal some tenths of an eV off."], "on HSE06": ["Our DFT code then relaxed the perfect cell and two of the defect's structures in HSE06, on the same lattice. The perfect cell's atoms hardly moved. The valence-band top is the perfect cell's highest level, moved by HSE06's step from its k-point to the true top, and the gap of 2.1 eV is HSE06's by our DFT code.", "At each structure's end our DFT code searched for a lower electronic state, with the net spin free. The atoms were held in that search, so it can miss a state that is lower only once they have moved. For the states that count it found none more than 0.03 eV lower.", "With r²SCAN, VASP also relaxed the states that are stable or nearly so in a larger supercell, of 128 atoms whose images lie 16.6 Å apart, and corrected them likewise. That changed their energies by 0.00 eV at +1. HSE06 wasn't run in that cell, and its energies at those charges are given the same changes. Any other charge takes the change of the nearest one that was repeated.", "As the Fermi level rises through the gap, the defect's charge goes from +1 to 0. (+1/0) is shallow: no deeper state of its electron was found, and a hydrogen-like model with a calculated band mass of 0.17 free-electron masses binds it by roughly 0.027 eV. No negative state was found to be stable in the gap.", "Counting from the valence-band top, the study from r²SCAN's energies, in the same gap, has (+1/0) shallow, about 0.027 eV from the conduction-band bottom by a hydrogen-like model.", "At a charge of +1, it has 4 S at 2.60 Å, where Cd had 4 S at 2.55 Å.", "In HSE06 some of the charge is in a band at a charge of 0, so that state is left out.", "The defect's own relaxation in HSE06 gained 0.00 eV at +1.", "These further numbers aren't settled. A state at a charge of 0 isn't counted, since some of the charge is in a band. If it is counted, then by HSE06's own states, at +1 and 0, (+1/0) lies 0.65 eV inside the conduction band. The energy of so spread an electron depends on the cell. At its one k-point, the perfect crystal's lowest empty level lies 0.92 eV above the conduction-band bottom, and the electron gains up to 0.10 eV by exchange with itself.", "A shallow level's depth isn't the hybrid's own, since the model takes the mass and permittivity that the study in r²SCAN used."], "on DD-RSH-CAM": ["Our DFT code then relaxed the perfect cell and two of the defect's structures in DD-RSH-CAM, on the same lattice. The perfect cell's atoms hardly moved. The valence-band top is the perfect cell's highest level, moved by DD-RSH-CAM's step from its k-point to the true top, and the gap of 2.7 eV is DD-RSH-CAM's by our DFT code. DD-RSH-CAM's share of exact exchange falls from 100% at short range to 18% at long range, which is the inverse of the crystal's electronic permittivity, and is half way between at 0.4 Å.", "At each structure's end our DFT code searched for a lower electronic state, with the net spin free. The atoms were held in that search, so it can miss a state that is lower only once they have moved. For the states that count it found none more than 0.03 eV lower.", "With r²SCAN, VASP also relaxed the states that are stable or nearly so in a larger supercell, of 128 atoms whose images lie 16.6 Å apart, and corrected them likewise. That changed their energies by 0.00 eV at +1. DD-RSH-CAM wasn't run in that cell, and its energies at those charges are given the same changes. Any other charge takes the change of the nearest one that was repeated.", "As the Fermi level rises through the gap, the defect's charge goes from +1 to 0. (+1/0) is shallow: no deeper state of its electron was found, and a hydrogen-like model with a calculated band mass of 0.17 free-electron masses binds it by roughly 0.027 eV. No negative state was found to be stable in the gap.", "Counting from the valence-band top, the study from r²SCAN's energies, in HSE06's gap of 2.1 eV, has (+1/0) shallow, about 0.027 eV from the conduction-band bottom by a hydrogen-like model.", "At a charge of +1, it has 4 S at 2.60 Å, where Cd had 4 S at 2.55 Å.", "In DD-RSH-CAM some of the charge is in a band at a charge of 0, so that state is left out.", "The defect's own relaxation in DD-RSH-CAM gained 0.00 eV at +1.", "These further numbers aren't settled. A state at a charge of 0 isn't counted, since some of the charge is in a band. If it is counted, then by DD-RSH-CAM's own states, at +1 and 0, (+1/0) lies 0.48 eV inside the conduction band. The energy of so spread an electron depends on the cell. At its one k-point, the perfect crystal's lowest empty level lies 0.96 eV above the conduction-band bottom, and the electron gains up to 0.29 eV by exchange with itself.", "A shallow level's depth isn't the hybrid's own, since the model takes the mass and permittivity that the study in r²SCAN used."]}, "run_times": ["HSE06 single point, with a search for lower states, in our DFT code (54 atoms): 666 s on 8 vCPUs (Intel Xeon).", "HSE06 relaxation, with a search for lower states, in our DFT code, 3 runs (54 atoms): 338 to 934 s each on 8 vCPUs (Intel Xeon).", "HSE06 band edges of the host in our DFT code (2 atoms): 32 s on 16 vCPUs (Intel Xeon).", "DD-RSH-CAM single point, with a search for lower states, in our DFT code (54 atoms): 626 s on 8 vCPUs (AMD EPYC).", "DD-RSH-CAM relaxation, with a search for lower states, in our DFT code, 3 runs (54 atoms): 556 to 776 s each on 8 vCPUs (Intel Xeon).", "DD-RSH-CAM band edges of the host in our DFT code (2 atoms): 39 s on 16 vCPUs (Intel Xeon).", "HSE06 single point of a reference in our DFT code, 2 runs (2 atoms): 21 to 38 s each on 8 vCPUs (AMD EPYC).", "r²SCAN single point, with a search for lower states, in our DFT code, 2 runs (54 atoms): 109 to 147 s each on 8 vCPUs (Intel Xeon).", "r²SCAN single point of a reference in our DFT code, 2 runs (2 atoms): 4 to 5 s each on 8 vCPUs (AMD EPYC)."]}